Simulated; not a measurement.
{"material": "amorphous Lu₁O₁.₂₉N₀.₁₄ on monolayer MoS₂", "family": "amorphous insulators on monolayer channels", "design": {"channel": "MoS2", "host": "Lu", "guest": null, "share": 0.3, "nitrogen": 0.1}, "what": "one periodic stack of partly crystallised Lu₁O₁.₂₉N₀.₁₄ and monolayer MoS₂, with two interfaces", "formula": "Lu45Mo12H8N7O61S24", "method": "A stack is periodic, with one perfect trigonal prismatic sheet of 12 formula units between the two faces of a film of the insulator. The film was melted and quenched alone by the learned potential PET-MAD, with every mass set to 25 u, and four hydrogens on each face, which extra anions balance (two H₂O in an oxide). Restraints kept it within 21 Å, the anions apart, and each hydrogen on an anion near its face. That potential, with D3's dispersion, laid the sheet on the film and set the stack's height. Then r²SCAN+rVV10 relaxed its atoms for up to about eight steps at Γ, and r²SCAN at one other k-point lined up the sheet and the film's middle by the potentials at their atoms. The insulator's edges are medians over 6 cells of the glass alone, which PET-MAD quenched and r²SCAN relaxed. They are from PBE0 with 1/ε∞ of exact exchange, in one snapshot of PET-MAD's zero-point and 300 K vibrations. The sheet is cut from the 2H crystal, as r²SCAN+rVV10 relaxes that. Its edges are the free sheet's in HSE06, each moved as spin–orbit coupling moves r²SCAN's. The code is our DFT code, but for the crystal, the spin–orbit shifts and the glass's ε∞, which are VASP's.", "check_against_measurements": {"summary": "This method failed its check, against 20 barriers for holes by photoemission on MoS₂ and WS₂ of one or more layers. A change of insulator was 1.31 eV off (root mean square), where 0.5 was allowed and predicting no change gives 1.28. The values were 1.0 eV off, and the worst, one each of TiO₂ and ZnO, 2.5 eV. Three changes of channel on silica were 0.95 eV off, against 0.57. Six conduction edges by internal photoemission were from 0.4 eV too low to 1.4 eV too high. These figures are from before hydrogen was tethered to the anions in the melt. The channel's gap, which the barrier for electrons subtracts, is unchecked, as are the density, the permittivity and the bonds.", "properties": {}}, "caveats": ["The barriers rest on the dipoles of the film's faces, which the potential and the assumed amount of hydrogen set, and the standard errors leave that out. The potential feels no long-range field, and nothing keeps a film unpolarised. So a stack's barriers are for the film's middle, between faces whose own can differ by 2 eV. An insulator that is grown on a sheet may meet it quite differently, and its screening of the sheet's gap isn't included.", "A stack has a gap if r²SCAN gives it over 0.3 eV at its one k-point. The others are averaged in, and the mean is unsound if they are the majority.", "By our own rule, a cell is partly crystallised if its cations' strongest Bragg peak is over half a perfect crystal's. Glassy ones have 0.15 to 0.4 of it, and some lie between.", "The hybrid's gaps of these glasses can miss those of real films by about 2 eV either way. Silica's is 9.9 eV against a measured 8.9 (Afanas'ev and Stesmans, 2000).", "The quick quench leaves defects in some films, such as molecules of water, or silicon with under four anions."], "this_stack": {"electron_barrier_ev": null, "hole_barrier_ev": null, "r2scan_gap_at_one_k_point_ev": 0.102}, "mean_of_all_stacks": {"electron_barrier_ev": null, "hole_barrier_ev": null, "percent_with_a_gap": 25.0}, "partly_crystallised": true, "strongest_bragg_peak_of_the_cations": 0.559, "closest_pair_across_without_hydrogen": {"atoms": "S–O", "angstrom": 3.09}, "hydrogens_on_no_anion": 0, "oxygens_with_two_or_more_hydrogens": 0, "quench_ps": 14.7, "structure_from_learned_potential": {"lattice_angstrom": [[11.0, 0.0, 0.0], [-5.5, 9.526, 0.0], [0.0, 0.0, 24.708]], "sites_fractional": [["Mo", 0.1811, 0.6804, 0.054], ["S", 0.8497, 0.3488, 0.9899], ["S", 0.8469, 0.3465, 0.1158], ["Mo", 0.3475, 0.0127, 0.0524], ["S", 0.0145, 0.6804, 0.9908], ["S", 0.0142, 0.6801, 0.1172], ["Mo", 0.1809, 0.1807, 0.0533], ["S", 0.8471, 0.8463, 0.9913], ["S", 0.8483, 0.8472, 0.1173], ["Mo", 0.3479, 0.5146, 0.0537], ["S", 0.014, 0.1802, 0.9909], ["S", 0.0149, 0.1809, 0.1168], ["Mo", 0.514, 0.8464, 0.0542], ["S", 0.1814, 0.5139, 0.9909], ["S", 0.1806, 0.5136, 0.1169], ["Mo", 0.5149, 0.3472, 0.0524], ["S", 0.1796, 0.0132, 0.9902], ["S", 0.1806, 0.0128, 0.1153], ["Mo", 0.6812, 0.6803, 0.0546], ["S", 0.3474, 0.348, 0.9902], ["S", 0.3489, 0.3495, 0.1154], ["Mo", 0.8484, 0.0135, 0.0541], ["S", 0.5154, 0.6805, 0.9915], ["S", 0.5138, 0.6804, 0.1177], ["Mo", 0.6829, 0.1803, 0.0518], ["S", 0.3479, 0.8454, 0.9907], ["S", 0.3477, 0.8485, 0.1168], ["Mo", 0.848, 0.5138, 0.0536], ["S", 0.5145, 0.1799, 0.9889], ["S", 0.518, 0.1794, 0.1129], ["Mo", 0.0137, 0.8463, 0.0537], ["S", 0.6824, 0.5159, 0.9907], ["S", 0.6806, 0.5119, 0.1166], ["Mo", 0.0144, 0.3469, 0.0536], ["S", 0.6813, 0.0111, 0.9912], ["S", 0.6815, 0.0152, 0.1163], ["Lu", 0.0204, 0.4357, 0.7728], ["Lu", 0.1808, 0.4056, 0.5438], ["O", 0.4982, 0.4188, 0.4367], ["N", 0.4044, 0.4999, 0.5694], ["O", 0.849, 0.241, 0.2986], ["O", 0.7037, 0.3596, 0.3972], ["O", 0.923, 0.973, 0.4849], ["O", 0.1485, 0.3837, 0.6349], ["O", 0.0047, 0.508, 0.3431], ["Lu", 0.0816, 0.0535, 0.301], ["O", 0.5937, 0.4819, 0.6518], ["O", 0.3875, 0.8176, 0.8172], ["N", 0.4605, 0.6978, 0.6814], ["Lu", 0.3305, 0.8046, 0.663], ["O", 0.9644, 0.2264, 0.537], ["Lu", 0.3774, 0.3403, 0.2761], ["O", 0.6907, 0.4818, 0.5251], ["O", 0.566, 0.6993, 0.4614], ["O", 0.1807, 0.9047, 0.4881], ["Lu", 0.6804, 0.1573, 0.4337], ["Lu", 0.689, 0.8328, 0.6757], ["O", 0.1912, 0.5813, 0.2579], ["Lu", 0.4645, 0.0363, 0.5669], ["O", 0.1533, 0.9145, 0.2683], ["O", 0.0492, 0.999, 0.721], ["O", 0.8845, 0.3945, 0.7067], ["O", 0.3503, 0.1629, 0.7932], ["O", 0.1592, 0.3755, 0.389], ["O", 0.3555, 0.4595, 0.7879], ["O", 0.9133, 0.3123, 0.4439], ["Lu", 0.0329, 0.8319, 0.4272], ["O", 0.0124, 0.2356, 0.7545], ["O", 0.7092, 0.5824, 0.7859], ["O", 0.658, 0.0438, 0.8611], ["Lu", 0.8554, 0.016, 0.5638], ["O", 0.2974, 0.1599, 0.3303], ["O", 0.8372, 0.3436, 0.8217], ["Lu", 0.1515, 0.1587, 0.7829], ["Lu", 0.4185, 0.6953, 0.2939], ["O", 0.413, 0.8936, 0.3023], ["O", 0.9574, 0.6232, 0.7649], ["O", 0.2166, 0.2541, 0.4951], ["Lu", 0.7498, 0.8722, 0.4288], ["O", 0.8858, 0.9341, 0.2604], ["O", 0.8509, 0.601, 0.2873], ["Lu", 0.0522, 0.8585, 0.6525], ["Lu", 0.0297, 0.1926, 0.4419], ["N", 0.4854, 0.536, 0.3214], ["Lu", 0.3896, 0.5343, 0.4112], ["Lu", 0.7168, 0.1853, 0.6778], ["O", 0.9985, 0.7851, 0.8428], ["O", 0.954, 0.7532, 0.5729], ["O", 0.6819, 0.8001, 0.5806], ["O", 0.4028, 0.1796, 0.5469], ["Lu", 0.4745, 0.7028, 0.5371], ["Lu", 0.8088, 0.0565, 0.7992], ["O", 0.667, 0.0944, 0.7542], ["Lu", 0.0793, 0.705, 0.2966], ["O", 0.161, 0.2629, 0.2692], ["Lu", 0.4182, 0.6681, 0.7679], ["Lu", 0.7798, 0.3886, 0.3154], ["Lu", 0.086, 0.5287, 0.4236], ["O", 0.4633, 0.0889, 0.4188], ["O", 0.3268, 0.6667, 0.3713], ["O", 0.1611, 0.8053, 0.3732], ["Lu", 0.3837, 0.1319, 0.7073], ["Lu", 0.8442, 0.3331, 0.5305], ["O", 0.9635, 0.6246, 0.4564], ["Lu", 0.3933, 0.4713, 0.6561], ["O", 0.5554, 0.2719, 0.3006], ["O", 0.6328, 0.8162, 0.2898], ["Lu", 0.0151, 0.4727, 0.6378], ["Lu", 0.5042, 0.3945, 0.7988], ["Lu", 0.6221, 0.1996, 0.8176], ["O", 0.6608, 0.1147, 0.5187], ["Lu", 0.4616, 0.3752, 0.521], ["Lu", 0.7705, 0.0231, 0.3177], ["O", 0.2782, 0.2483, 0.6905], ["O", 0.6235, 0.3725, 0.8597], ["N", 0.387, 0.2013, 0.2122], ["O", 0.9692, 0.011, 0.8236], ["O", 0.2133, 0.6268, 0.7427], ["O", 0.0383, 0.0406, 0.6035], ["O", 0.2472, 0.9047, 0.7177], ["O", 0.2379, 0.9462, 0.5986], ["Lu", 0.3716, 0.0508, 0.2752], ["Lu", 0.7385, 0.6357, 0.5925], ["O", 0.7996, 0.7213, 0.3928], ["Lu", 0.7159, 0.6856, 0.3098], ["O", 0.5008, 0.0519, 0.6514], ["O", 0.3702, 0.8085, 0.5694], ["Lu", 0.7382, 0.5372, 0.4434], ["Lu", 0.7607, 0.5138, 0.7109], ["Lu", 0.3955, 0.8831, 0.3872], ["O", 0.1148, 0.6887, 0.6391], ["O", 0.5894, 0.3007, 0.7383], ["Lu", 0.1746, 0.7699, 0.7898], ["O", 0.0495, 0.5087, 0.5499], ["O", 0.8135, 0.0614, 0.6502], ["Lu", 0.181, 0.0576, 0.5395], ["N", 0.6443, 0.9751, 0.3929], ["O", 0.0801, 0.5801, 0.8484], ["O", 0.7092, 0.8532, 0.7629], ["O", 0.7999, 0.3381, 0.6107], ["Lu", 0.474, 0.2604, 0.3826], ["Lu", 0.8427, 0.5366, 0.8439], ["Lu", 0.8816, 0.8119, 0.7705], ["Lu", 0.0546, 0.1729, 0.6703], ["O", 0.2674, 0.5667, 0.4792], ["Lu", 0.0711, 0.3674, 0.3107], ["Lu", 0.1307, 0.7387, 0.5491], ["N", 0.827, 0.7347, 0.6788], ["N", 0.946, 0.0363, 0.3702], ["H", 0.8665, 0.9168, 0.2223], ["H", 0.4822, 0.253, 0.1938], ["H", 0.3134, 0.1655, 0.1827], ["H", 0.1831, 0.5653, 0.219], ["H", 0.6706, 0.0417, 0.8997], ["H", 0.0097, 0.8624, 0.865], ["H", 0.1268, 0.5731, 0.8802], ["H", 0.465, 0.8855, 0.839]]}, "structure_after_r2scan": {"lattice_angstrom": [[11.0, 0.0, 0.0], [-5.5, 9.526, 0.0], [0.0, 0.0, 24.708]], "sites_fractional": [["Mo", 0.2263, 0.6915, 0.0366], ["S", 0.8932, 0.3578, 0.9728], ["S", 0.8935, 0.3584, 0.0994], ["Mo", 0.3934, 0.0247, 0.036], ["S", 0.0605, 0.6919, 0.9733], ["S", 0.0591, 0.6909, 0.0996], ["Mo", 0.2269, 0.192, 0.0354], ["S", 0.8935, 0.8585, 0.9731], ["S", 0.8928, 0.8568, 0.0998], ["Mo", 0.3933, 0.5251, 0.0353], ["S", 0.0594, 0.1911, 0.9728], ["S", 0.0618, 0.1922, 0.0995], ["Mo", 0.5597, 0.8578, 0.0369], ["S", 0.2256, 0.525, 0.9729], ["S", 0.227, 0.5245, 0.0994], ["Mo", 0.5601, 0.358, 0.0345], ["S", 0.2261, 0.0239, 0.9725], ["S", 0.2257, 0.0244, 0.0984], ["Mo", 0.7267, 0.6917, 0.0359], ["S", 0.393, 0.3584, 0.9716], ["S", 0.3943, 0.3595, 0.0978], ["Mo", 0.8949, 0.0246, 0.0369], ["S", 0.5603, 0.6929, 0.9727], ["S", 0.5593, 0.6902, 0.0993], ["Mo", 0.7272, 0.1919, 0.0362], ["S", 0.3932, 0.8574, 0.9735], ["S", 0.3929, 0.8586, 0.0999], ["Mo", 0.8936, 0.5247, 0.036], ["S", 0.5601, 0.19, 0.9723], ["S", 0.5609, 0.1926, 0.0981], ["Mo", 0.0592, 0.8575, 0.0362], ["S", 0.7284, 0.5261, 0.9719], ["S", 0.7254, 0.5236, 0.0985], ["Mo", 0.0597, 0.3578, 0.0363], ["S", 0.7288, 0.0244, 0.9748], ["S", 0.7273, 0.0252, 0.0999], ["Lu", 0.0105, 0.3939, 0.7871], ["Lu", 0.1496, 0.4013, 0.5522], ["O", 0.4928, 0.4179, 0.4425], ["N", 0.3791, 0.5002, 0.5741], ["O", 0.8672, 0.2517, 0.3074], ["O", 0.7105, 0.3677, 0.4033], ["O", 0.9087, 0.9924, 0.495], ["O", 0.1339, 0.38, 0.6434], ["O", 0.018, 0.5185, 0.3492], ["Lu", 0.0926, 0.0628, 0.3009], ["O", 0.5624, 0.4751, 0.6512], ["O", 0.3329, 0.7872, 0.8244], ["N", 0.4289, 0.6968, 0.6833], ["Lu", 0.3182, 0.8169, 0.6617], ["O", 0.93, 0.2352, 0.5592], ["Lu", 0.3977, 0.3476, 0.2766], ["O", 0.6799, 0.4731, 0.5337], ["O", 0.5539, 0.697, 0.4704], ["O", 0.1629, 0.9157, 0.4937], ["Lu", 0.6872, 0.1689, 0.4451], ["Lu", 0.6564, 0.8305, 0.6807], ["O", 0.2084, 0.5964, 0.263], ["Lu", 0.4366, 0.04, 0.5673], ["O", 0.1628, 0.9209, 0.2707], ["O", 0.0188, 0.9698, 0.73], ["O", 0.8935, 0.3439, 0.7175], ["O", 0.3337, 0.1454, 0.7967], ["O", 0.1589, 0.3778, 0.393], ["O", 0.3422, 0.4688, 0.7946], ["O", 0.9162, 0.3105, 0.4545], ["Lu", 0.035, 0.84, 0.4275], ["O", 0.9973, 0.1962, 0.7739], ["O", 0.6734, 0.5533, 0.7831], ["O", 0.6015, 0.0092, 0.8619], ["Lu", 0.8372, 0.0236, 0.5753], ["O", 0.309, 0.1654, 0.331], ["O", 0.8024, 0.307, 0.8238], ["Lu", 0.1093, 0.0948, 0.7973], ["Lu", 0.4397, 0.704, 0.2988], ["O", 0.431, 0.9051, 0.3051], ["O", 0.9198, 0.603, 0.7548], ["O", 0.1921, 0.2552, 0.5011], ["Lu", 0.7412, 0.8688, 0.4406], ["O", 0.9127, 0.0153, 0.2542], ["O", 0.8642, 0.6111, 0.2956], ["Lu", 0.0231, 0.8534, 0.6572], ["Lu", 0.0252, 0.1887, 0.4425], ["N", 0.4927, 0.5358, 0.3258], ["Lu", 0.3808, 0.533, 0.4194], ["Lu", 0.696, 0.1792, 0.6866], ["O", 0.9579, 0.7464, 0.8425], ["O", 0.9289, 0.7614, 0.5753], ["O", 0.6552, 0.8064, 0.586], ["O", 0.3727, 0.1848, 0.5563], ["Lu", 0.4492, 0.7027, 0.5432], ["Lu", 0.7702, 0.0285, 0.8069], ["O", 0.6308, 0.0615, 0.7571], ["Lu", 0.0943, 0.7141, 0.3034], ["O", 0.1849, 0.2818, 0.273], ["Lu", 0.3979, 0.6694, 0.7717], ["Lu", 0.7919, 0.3944, 0.3223], ["Lu", 0.0697, 0.5204, 0.4333], ["O", 0.468, 0.0953, 0.4245], ["O", 0.3536, 0.6814, 0.3746], ["O", 0.1747, 0.8163, 0.3784], ["Lu", 0.356, 0.1203, 0.7067], ["Lu", 0.819, 0.3518, 0.5535], ["O", 0.9636, 0.6318, 0.4636], ["Lu", 0.3653, 0.4691, 0.6609], ["O", 0.568, 0.2791, 0.3035], ["O", 0.6597, 0.822, 0.2956], ["Lu", 0.0224, 0.4899, 0.6601], ["Lu", 0.4689, 0.3788, 0.798], ["Lu", 0.5768, 0.1714, 0.8165], ["O", 0.644, 0.1398, 0.5295], ["Lu", 0.4452, 0.3791, 0.5284], ["Lu", 0.7883, 0.0315, 0.3261], ["O", 0.2573, 0.2447, 0.6989], ["O", 0.5908, 0.3526, 0.8588], ["N", 0.4034, 0.2034, 0.2085], ["O", 0.915, 0.9593, 0.8342], ["O", 0.1695, 0.5878, 0.7435], ["O", 0.0169, 0.043, 0.6154], ["O", 0.2346, 0.8976, 0.7234], ["O", 0.2148, 0.9523, 0.6066], ["Lu", 0.3839, 0.0583, 0.2773], ["Lu", 0.7139, 0.6437, 0.5961], ["O", 0.7927, 0.7189, 0.4044], ["Lu", 0.7195, 0.679, 0.3219], ["O", 0.4822, 0.05, 0.651], ["O", 0.3426, 0.8126, 0.5691], ["Lu", 0.7359, 0.537, 0.4533], ["Lu", 0.7259, 0.4902, 0.7034], ["Lu", 0.4117, 0.8943, 0.3906], ["O", 0.0974, 0.7006, 0.6437], ["O", 0.5709, 0.2782, 0.7358], ["Lu", 0.1306, 0.7369, 0.7847], ["O", 0.0339, 0.5144, 0.5623], ["O", 0.7917, 0.0557, 0.6611], ["Lu", 0.1502, 0.0585, 0.5476], ["N", 0.6575, 0.9881, 0.4022], ["O", 0.0411, 0.5527, 0.8503], ["O", 0.6619, 0.8231, 0.7694], ["O", 0.789, 0.3852, 0.6337], ["Lu", 0.48, 0.2661, 0.3868], ["Lu", 0.8061, 0.5029, 0.8375], ["Lu", 0.8332, 0.7756, 0.7723], ["Lu", 0.0341, 0.1755, 0.6835], ["O", 0.251, 0.5664, 0.4829], ["Lu", 0.0899, 0.3828, 0.3139], ["Lu", 0.1038, 0.7374, 0.5536], ["N", 0.7889, 0.7255, 0.6799], ["N", 0.9588, 0.0224, 0.3742], ["H", 0.8613, 0.9681, 0.2223], ["H", 0.4965, 0.2465, 0.1884], ["H", 0.3277, 0.1658, 0.1796], ["H", 0.2009, 0.5815, 0.2243], ["H", 0.6156, 0.0103, 0.9003], ["H", 0.9561, 0.8204, 0.8634], ["H", 0.1075, 0.587, 0.8795], ["H", 0.4124, 0.8611, 0.8438]]}, "definitions": "The barrier for holes is the channel's valence edge less the insulator's, and that for electrons is the insulator's conduction edge less the channel's. By our own rule, the glass's valence edge passes over one filled level for every 20 anions, which in oxides usually puts it 0.2 to 0.7 eV under the highest, and with nitrogen can put it further. Its conduction edge passes over up to as many empty levels that are spread over fewer than ten atoms.", "notes_on_the_results": {"why_null": "Most of this design's stacks have no gap, so charge can cross their interfaces and pin the line-up. The mean barriers are left null, as are those of each stack with no gap."}, "run_times": ["r²SCAN and HSE06 on the channel in our DFT code, 2 runs (3 to 12 atoms): 8 to 30 s each on 16 vCPUs (AMD EPYC, Intel Xeon).", "melt, quench and vibrations of the glass with PET-MAD, 6 runs (102 atoms): 1,807 to 3,813 s each on 4 vCPUs (AMD EPYC).", "r²SCAN relaxation of the glass in our DFT code, 6 runs (102 atoms): 217 to 695 s each on 16 vCPUs (AMD EPYC).", "levels of the glass in our DFT code, once with HSE06 and twice with dielectric-dependent PBE0, 6 runs (102 atoms): 584 to 1,230 s each on 16 vCPUs (AMD EPYC, Intel Xeon).", "melt and quench of the film with PET-MAD, 16 runs (121 atoms): 1,687 to 3,472 s each on 4 vCPUs (AMD EPYC).", "relaxation of the sheet on the film with PET-MAD and D3, 16 runs (157 atoms): 213 to 610 s each on 4 vCPUs (AMD EPYC, Intel Xeon).", "r²SCAN+rVV10 relaxation of the stack in our DFT code, 16 runs (157 atoms): 114 to 270 s each on 16 vCPUs (AMD EPYC, Intel Xeon)."]}